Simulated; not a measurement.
{"material": "amorphous Si₃₁Te₅₁S₁₈", "family": "selector and phase-change alloys", "design": {"base": "Te", "second": "S", "second_percent": 18, "third": "Si", "third_percent": 31, "fourth": null, "fourth_percent": 0}, "nominal_atomic_percent": {"S": 18.0, "Si": 31.0, "Te": 51.0}, "method": "A learned potential (a NEP) cooled 6 melts of about 100 atoms (starting temperature 1200 K) at 0.7 K/ps, under 0.3 GPa, and another, PET-MAD, annealed them. r²SCAN+rVV10 then relaxed each glass's atoms and volume at 0 K. The melts were cooled under a load, which was chosen to bring six trial glasses near their measured densities. So fast a quench leaves more disorder than a real glass has, and the composition may really crystallise or unmix. VASP then calculated the cells in r²SCAN+rVV10 at one k-point, without spin. A cell counts as relaxed if no force is over 0.15 eV/Å. A learned potential proposes how the ions follow a strain or a field, and directions in which it slides are pinned. That can leave one cell's modulus a fifth too high. The moduli are Voigt's averages, an upper bound. Neighbours are counted within 0.4 Å of the sum of their covalent radii but not across four-membered rings, and their means are over the atoms. The mean bond length averages each kind of bond's median. The formation energy is from the elements' crystals and molecules, whose runs had their own cutoff and k-meshes, with no correction. The electrons' responses are plain r²SCAN's. The spectrum is of independent electrons on a finer mesh, with the empty bands raised by HSE06's shift. Tauc's line is fitted where α is 100,000 to 400,000 per cm. The index is at 1550 nm, from that spectrum alone. The index leaves out the defects' absorption, below the Tauc gap or under 0.25 eV in r²SCAN. A nearly gapless cell's index can be a fifth from the others'.", "check_against_measurements": {"summary": "Against measurements on chalcogenide films and glasses, this method's mean error, and its root-mean-square error in a change, were: density 3% low and 4% (32 cases, and 1 with no value); Young's modulus 14% low and 20% (32 cases); index 7% high and 11% (18 cases); dielectric constant κ 4% high and 24% (8 cases, and 2 with no value); Tauc gap 22% low and 29% (27 cases). Over amorphous materials of all sorts, they were 1% high and 2% for 50 bond lengths, and 1% high and 13% for 53 coordination numbers. Between like materials the Tauc gap did no better than predicting no change. There were too few cases to judge dielectric constant κ. No formation energy or thermal conductivity was compared.", "properties": {"density": {"bar": "met", "least_change_taken_as_resolved": "10%"}, "Young's modulus": {"bar": "missed, with an error in a change of 20%, against a bar of 13% and 44% for predicting no change", "least_change_taken_as_resolved": "22%"}, "refractive index": {"bar": "missed, with an error in a change of 11%, against a bar of 3.5% and 22% for predicting no change", "least_change_taken_as_resolved": "13%"}, "mean bond length": {"bar": "missed, with an error in a change of 2.7% among films, against a bar of 2% and 22% for predicting no change", "least_change_taken_as_resolved": "4%"}, "mean coordination number": {"bar": "missed, with an error in a change of 13% (15% among films), against a bar of 10% and 69% for predicting no change", "least_change_taken_as_resolved": "17%"}}, "failed": {"Tauc gap, between like materials": "an error in a change of 29%, against a bar of 9% and 24% for predicting no change"}}, "remarks": ["Tauc's line is fitted to the cells' mean r²SCAN spectrum of independent electrons, raised by that much, where α is 100,000 to 400,000 cm⁻¹."], "density_g_per_cm3": {"mean": 3.909, "standard_error": 0.018, "cells": 6}, "youngs_modulus_gpa": {"mean": 15.656, "standard_error": 0.898, "cells": 6}, "refractive_index": {"mean": 2.672, "standard_error": 0.032, "cells": 4}, "static_dielectric_constant": {"mean": 9.014, "standard_error": 0.539, "cells": 3}, "tauc_gap_ev": {"mean": 1.214, "standard_error": 0.131, "cells": 4}, "mean_coordination": {"mean": 2.633, "standard_error": 0.007, "cells": 6}, "mean_bond_length_angstrom": {"mean": 2.444, "standard_error": 0.001, "cells": 6}, "formation_energy_ev_per_atom": {"mean": -0.147, "standard_error": 0.001, "cells": 6}, "reuss_lower_bound_on_youngs_modulus_gpa": 13.768, "neighbours": {"S": {"Si": {"number": 2.0, "median_distance_angstrom": 2.15}}, "Si": {"S": {"number": 1.161, "median_distance_angstrom": 2.15}, "Si": {"number": 0.398, "median_distance_angstrom": 2.36}, "Te": {"number": 2.446, "median_distance_angstrom": 2.528}}, "Te": {"Si": {"number": 1.487, "median_distance_angstrom": 2.528}, "Te": {"number": 0.536, "median_distance_angstrom": 2.79}}}, "spectrum": {"note": "Near and below the gap it includes the defect states that so fast a quench leaves.", "photon_energy_ev": [0.2, 0.7, 1.2, 1.7, 2.2, 2.7, 3.2, 3.7, 4.2], "epsilon_2": [0.0, 0.0, 0.14, 0.842, 3.391, 4.615, 5.832, 6.373, 6.927]}, "notes_on_the_results": {"remarks": ["Cell 4 gave no response to a field. Its Born charges missed their sum rule by over 0.1 e an atom, as a stalled run's can, and it is left out.", "HSE06's highest filled and lowest empty levels at Γ, which may be a defect's, lie 1.35, 1.04, 1.45, 1.10 eV apart in the cells. It puts the six levels on each side of the gap 0.47 eV further apart, on average, than r²SCAN does.", "The cells' own indices are 2.693, 2.691, 2.577, 2.725, and those cells' mean density is 3.920 g/cm³."]}, "run_times": ["melt and quench on a learned NEP in LAMMPS, and an anneal on PET-MAD-S 1.6, 6 runs (100 atoms): 732 to 1,312 s each on 4 vCPUs (AMD EPYC, Intel Xeon).", "r²SCAN+rVV10 relaxation in VASP, 6 runs (100 atoms): 425 to 2,415 s each on 16 vCPUs (AMD EPYC, Intel Xeon).", "r²SCAN response to a field in VASP, 4 runs (100 atoms): 1,675 to 6,295 s each on 16 vCPUs (AMD EPYC, Intel Xeon).", "r²SCAN+rVV10 force constants in VASP, 3 runs (100 atoms): 537 to 1,111 s each on 16 vCPUs (AMD EPYC, Intel Xeon).", "r²SCAN+rVV10 elastic constants in VASP, 6 runs (100 atoms): 930 to 1,919 s each on 16 vCPUs (AMD EPYC, Intel Xeon).", "HSE06 levels in VASP, 4 runs (100 atoms): 191 to 255 s each on 16 vCPUs (AMD EPYC, Intel Xeon).", "r²SCAN optical spectrum in VASP, 4 runs (100 atoms): 567 to 924 s each on 16 vCPUs (AMD EPYC, Intel Xeon)."]}